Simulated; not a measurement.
{"material": "A free film of polar orthorhombic (Pca2₁) Hf0.5Zr0.5O2 with (111) faces, 5 layers of cations thick, at -1.5% biaxial strain, bare", "series": ["A free film of polar orthorhombic (Pca2₁) Hf0.5Zr0.5O2 with (111) faces, 5 layers of cations thick, bare. What changes is the strain.", "A free film of a compound in the phase polar orthorhombic (Pca2₁) with (111) faces, 5 layers of cations thick, at -1.5% biaxial strain, bare. What changes is the compound.", "A free film of Hf0.5Zr0.5O2 with faces that come from the fluorite cube's {111}, 5 layers of cations thick, at -1.5% biaxial strain, bare. What changes is the phase and its face.", "A free film of polar orthorhombic (Pca2₁) Hf0.5Zr0.5O2 with (111) faces, 5 layers of cations thick, at -1.5% biaxial strain. What changes is what cancels the polarisation's bound charge."], "method": "Plane-wave PAW DFT in VASP 6.6.1, with static nuclei and a 600 eV cutoff, on a neutral periodic film of Zr10Hf10O40 with 14 Å of vacuum and a dipole correction. It was cut from the crystal's r²SCAN+rVV10 structure (indexed on a cell of 5.248, 5.039 and 5.061 Å at 90.0°, 90.2° and 90.0°), with a face of 7.035 × 7.166 Å at 60.9°. Hf and Zr fill alternate planes, which cross the film. Energies are on a 1×2 k-mesh that is shifted off Γ. Levels are on a 2×2 one with Γ, which can miss a band's edge, and so are HSE06's energies, as differences from r²SCAN+rVV10's. One-shot HSE06 is HSE06's energy and levels on r²SCAN+rVV10's orbitals, without self-consistency. There is no vibrational energy, substrate or electrode. The learned potential PET-MAD, with an electrostatic term of ours, relaxed 523 arrangements of a face on 1 cut between the layers of cations, with the inside held, and then 20 whole films. It also relaxed 3 starts made from the forms that like films take at another thickness or strain, in a smaller cell or in a like compound, or from its own with Hf and Zr exchanged. With steps from PET-MAD, r²SCAN+rVV10 relaxed 4 structures, and this is the lowest that keeps the phase. The others ended +0.00, +0.09 and -0.17 eV from it. No larger cell was searched, and no other phase unless this film or a like one fell into it. Every atom was free, with no symmetry. The other functionals' values are single points on that structure and on its crystal's. By our own marks, a film keeps its phase if at most a twentieth of its middle layers' bonds break, as few are new, and as vectors they lie within 0.35 Å of the crystal's on average. A bond that moves by over 1.2 Å counts as broken.", "known_errors": ["r²SCAN+rVV10's bare surface energies, as means over Wulff shapes, against 17 measured on oxides, nearly all by calorimetry on powders: 28% off on average (our mark is 25%), and 7 are too large in size; the changes between them are 79% off (mark 50%), and 37 of 49 go the right way. This missed our marks. The measurements disagree too: monoclinic ZrO2 has 3.45 J/m² by its heat of solution (Radha et al., 2009), and 1.93 by that of adsorbing water (Drazin and Castro, 2015).", "r²SCAN+rVV10's shifts of the outer atoms, against 18 from diffraction on TiO2, Al2O3, MgO and ZnO: 64% off on average (our mark is 40%), and 12 are too large in size; 16 of 18 have the right sign. This missed our marks.", "The crystals' ionisation energies in HSE06, one-shot or self-consistent, against 9 from photoemission on oxides and GaN: 7% off on average (our mark is 10%), and 3 are too large in size; the changes between them are 71% off (mark 50%), and 24 of 27 go the right way. This missed our marks.", "A search with twice the effort, from another seed, found a lower form, by over 0.02 J/m², in 0 of 40 bare films that keep their phase. The largest gain was 0.00 J/m², or 0% of their mean surface energy.", "The records give the forms so found, but a film with no such start may have missed as much.", "In PBEsol, Quantum ESPRESSO's energies for each area differ from VASP's by 1.1% on average, in 82 of our bare films.", "On average over the 306 of our bare Hf0.5Zr0.5O2 films that had both, one-shot HSE06 differs from self-consistent HSE06 by 0.2% in the energy for each area, +0.05 eV (+0.6%) in the ionisation energy and +0.13 eV (+2.4%) in the gap."], "doubts": ["Some of these results are doubtful; see the notes after them."], "thickness_at_the_crystal's_density_nm": 1.49, "r²SCAN+rVV10_phase": "Of the 53 bonds that its middle has as cut, it has broken 0, and it has made 0 new. As vectors they lie 0.12 Å from the crystal's. The coordination there is 6.6. So it keeps its phase. It is only metastable, as another film that was found lies 0.17 eV a cell (8 meV per cation) lower in r²SCAN+rVV10, at the same lattice. Of the 53 bonds that that one's middle has as cut, it has broken 0, and it has made 7 new. As vectors they lie 0.49 Å from the crystal's. The coordination there is 7.0. So it has left its phase, as it was cut. Of the compound's crystals that we calculated, each turned and strained to fit, the nearest to its middle is tetragonal (P4₂/nmc), with the atoms a root-mean-square 0.03 Å off, and the next is polar orthorhombic (Pca2₁), at 0.42 Å.", "energies": {"about": "The film's energy over that of its crystal under the same strain, for the area of its two faces, so it's their mean.", "excess_energy_J_per_m2": {"r²SCAN+rVV10": 1.612, "r²SCAN": 1.353, "PBEsol": 1.298, "LDA": 1.553, "one-shot HSE06": 1.23, "spread_as_percent_of_the_main_value": 24}, "the_compound's_usual_phase": "monoclinic (P2₁/c)", "the_film's_energy_over_that_phase's_crystal_meV_per_cation": {"r²SCAN+rVV10": 501.1, "r²SCAN": 451.8, "PBEsol": 427.3, "LDA": 467.2, "one-shot HSE06": 423.2}, "its_own_crystal's_part_of_that_meV_per_cation": {"r²SCAN+rVV10": 58.1, "r²SCAN": 79.9, "PBEsol": 70.5, "LDA": 40.3, "one-shot HSE06": 85.2}}, "r²SCAN+rVV10_stress": {"about": "The film's stress beyond its crystal's, as the mean of its two faces. It's positive where a face would shrink, and x is along the cell's first axis.", "excess_stress_N_per_m": {"xx": 3.25, "yy": 4.17, "xy": 0.43}, "the_crystal's_own_GPa": {"xx": -5.99, "yy": -6.85, "xy": -0.53}}, "r²SCAN+rVV10_polarisation": {"the_crystal's_bound_charge_by_formal_charges": "0.93 e on each face of the cell (34 μC/cm²), positive on the bottom", "cations'_mean_shift_against_the_anions_along_x_y_and_the_normal_A": {"in_the_crystal": [0.206, -0.132, -0.173], "in_the_film's_middle": [0.196, -0.113, -0.06]}, "about_that_shift": "The film's is the crystal's, plus the mean change in each middle cation's offset from the centre of the 8 anions that are its nearest in the unstrained crystal. ", "that_shift_in_the_middle_along_the_crystal's_as_percent_of_it": 73}, "levels_eV": {"the_top's_vacuum_over_the_bottom's": {"r²SCAN+rVV10": 2.16, "r²SCAN": 2.16, "PBEsol": 1.96, "LDA": 1.98}, "about_the_edges": "Against the vacuum beside each face. The film's own edges are its last filled and first empty levels, wherever in the film they lie. The crystal's edges are those of the bulk, placed by the mean potential at the middle layers' cations, so they leave out surface states and confinement.", "the_film's_own_edges": {"r²SCAN+rVV10": {"top": {"ionisation_energy": 7.38, "electron_affinity": 4.62}, "bottom": {"ionisation_energy": 5.22, "electron_affinity": 2.46}, "gap": 2.76}, "one-shot HSE06": {"top": {"ionisation_energy": 8.12, "electron_affinity": 4.15}, "bottom": {"ionisation_energy": 5.96, "electron_affinity": 1.99}, "gap": 3.97}}, "the_crystal's_edges": {"r²SCAN+rVV10": {"top": {"ionisation_energy": 8.47, "electron_affinity": 3.87}, "bottom": {"ionisation_energy": 6.31, "electron_affinity": 1.71}, "gap": 4.6}, "one-shot HSE06": {"top": {"ionisation_energy": 9.22, "electron_affinity": 3.4}, "bottom": {"ionisation_energy": 7.06, "electron_affinity": 1.24}, "gap": 5.82}}}, "r²SCAN+rVV10_structure": {"about": "Coordinations are Hoppe's effective ones, with their weighted bond lengths. An anion's charge is Bader's, with its hydrogens'. A face's anions are those down to 1.2 Å under its outer layer of cations.", "space_group_within_0.05_A": "P1", "its_cut_leaves_two_like_faces": false, "the_crystal": {"coordination": 6.8, "bond_A": 2.129, "bader_charge_e": 2.67, "anions": ["4 O on 3 cations at 2.10 Å, -1.33 e", "4 O on 4 cations at 2.17 Å, -1.34 e"]}, "layers_of_cations_from_the_top": {"coordination": [5.7, 6.6, 6.6, 6.7, 5.7], "bond_A": [2.105, 2.122, 2.121, 2.12, 2.109], "bader_charge_e": [2.64, 2.67, 2.67, 2.67, 2.64]}, "spacings_between_them_A": [2.999, 3.009, 3.009, 3.0], "their_changes_from_the_crystal's_percent": [0.4, 0.7, 0.7, 0.5], "each_face's_anions_and_any_foreign_ones_inside": {"top": ["2 O on 2 cations at 1.99 Å, -1.25 e", "4 O on 3 cations at 2.13 Å, -1.33 e", "2 O on 4 cations at 2.19 Å, -1.34 e"], "bottom": ["1 O on 2 cations at 2.02 Å, -1.29 e", "5 O on 3 cations at 2.16 Å, -1.34 e", "2 O on 4 cations at 2.17 Å, -1.34 e"]}, "cell_A": [[7.035, 0.0, 0.0], [3.488, 6.26, 0.0], [0.0, 0.0, 28.2]], "fractional_positions": {"O": "0.2587 0.2902 0.7511; 0.7467 0.9593 0.7439; 0.3050 0.8703 0.7382; 0.7950 0.3403 0.7372; 0.1350 0.6603 0.7100; 0.6673 0.6850 0.6886; 0.1169 0.1884 0.6763; 0.5243 0.2734 0.6749; 0.9298 0.9626 0.6460; 0.3988 0.6517 0.6362; 0.9864 0.5469 0.6321; 0.4666 0.0031 0.6284; 0.7978 0.3464 0.6040; 0.3300 0.3650 0.5813; 0.7861 0.8708 0.5719; 0.1758 0.9571 0.5673; 0.5862 0.6480 0.5399; 0.0574 0.3390 0.5285; 0.6456 0.2316 0.5248; 0.1297 0.6829 0.5222; 0.4581 0.0292 0.4981; 0.9903 0.0456 0.4749; 0.4426 0.5548 0.4647; 0.8345 0.6450 0.4605; 0.2471 0.3307 0.4327; 0.7140 0.0256 0.4226; 0.3065 0.9147 0.4185; 0.7891 0.3685 0.4157; 0.1171 0.7138 0.3918; 0.6500 0.7297 0.3682; 0.1014 0.2351 0.3578; 0.4984 0.3258 0.3533; 0.9003 0.0226 0.3269; 0.3786 0.7012 0.3153; 0.9696 0.5892 0.3145; 0.4468 0.0498 0.3106; 0.7625 0.4101 0.2719; 0.2993 0.4033 0.2582; 0.7622 0.9096 0.2537; 0.1468 0.0049 0.2489", "Hf": "0.9819 0.0008 0.7158; 0.9928 0.4689 0.7115; 0.6604 0.6832 0.6116; 0.6459 0.1702 0.6089; 0.3222 0.3627 0.5040; 0.3085 0.8518 0.5012; 0.9796 0.0471 0.3977; 0.9702 0.5332 0.3944; 0.6510 0.7290 0.2943; 0.6148 0.2189 0.2865", "Zr": "0.4634 0.0397 0.7135; 0.4723 0.5517 0.7097; 0.1418 0.2188 0.6042; 0.1301 0.7104 0.6004; 0.8002 0.9045 0.4988; 0.7886 0.3971 0.4944; 0.4571 0.5876 0.3916; 0.4487 0.0802 0.3879; 0.1212 0.2593 0.2849; 0.1013 0.7763 0.2804"}}, "notes_on_the_results": {"doubts": ["By formal charges, the crystal's polarisation and any moved ions leave over 11 μC/cm² on each face. So its energy and stress include those of the field and the changed polarisation throughout it, and aren't its faces' own.", "No barrier towards the lower film was calculated, so this one may only rest on a shoulder on the way there."]}, "run_times": ["a crystal's r²SCAN+rVV10 relaxation in VASP, with steps from PET-MAD, 5 runs (12 to 24 atoms): 246 to 776 s each on 16 vCPUs (AMD EPYC, Intel Xeon).", "a crystal's r²SCAN+rVV10 relaxation in VASP, with steps from PET-MAD (12 atoms): 588 s on 8 vCPUs (AMD EPYC).", "a search of the faces with the learned potential PET-MAD, 2 runs (60 atoms): 252 to 532 s each on 16 vCPUs (AMD EPYC).", "a film's r²SCAN+rVV10 relaxation in VASP, with steps from PET-MAD, 4 runs (60 atoms): 632 to 1,263 s each on 16 vCPUs (AMD EPYC, Intel Xeon).", "relaxations with the learned potential PET-MAD (60 atoms): 63 s on 8 vCPUs (AMD EPYC).", "a film's single points in VASP, in r²SCAN+rVV10, r²SCAN, PBEsol and the LDA, with Bader's charges by critic2 (60 atoms): 1,253 s on 16 vCPUs (AMD EPYC).", "a film's one-shot HSE06 single point in VASP, after one in r²SCAN+rVV10 (60 atoms): 2,682 s on 16 vCPUs (AMD EPYC).", "a crystal's single points in VASP, in r²SCAN+rVV10, r²SCAN, PBEsol and the LDA, with Bader's charges by critic2, 2 runs (12 atoms): 207 to 248 s each on 8 vCPUs (AMD EPYC).", "a crystal's one-shot HSE06 single point in VASP, after one in r²SCAN+rVV10, 4 runs (12 atoms): 174 to 249 s each on 8 vCPUs (AMD EPYC).", "a crystal's single points in VASP, in r²SCAN+rVV10, r²SCAN, PBEsol and the LDA, with Bader's charges by critic2, 2 runs (12 atoms): 169 to 322 s each on 16 vCPUs (AMD EPYC)."]}